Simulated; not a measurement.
{"formula": "Sc2CoGeSi", "space_group": "C2/m", "property": "orbital make-up of the electronic states", "method": {"name": "r²SCAN, with Löwdin's projections of the states", "program": "our DFT code", "known_error": "In our tests on 61 crystals, our DFT code and VASP agreed within 0.05 eV on a centre and 1 point on a share nine times in ten, but another choice of orbitals often changes a share by 10 to 60% of itself, and typically moves a centre by 0.1 eV, or by 0.3 for an early metal's d and 0.7 for a metal's p."}, "notes": ["Our DFT code projects the states on free atoms' orbitals, made orthogonal by Löwdin's method, and our own script averages over energy, so counts and shares are approximate.", "A shell's centre is the mean energy of the middle 80% of its filled states, over all its element's atoms, and its marks are the means around their 10% and 90% points. Its count includes its share of the bonds, so a formally empty shell has one too.", "Energies are from the Fermi level, and states are counted down to −12 eV, or −17 for Sc 3d, Ge 4s, Ge 4p and Si 3p. A shell may have gaps between its marks, so its centre is a mean and needn't be a level. Weight in a distant band can pull a mark far out, and the centre too.", "Densities of states are of both spins, and are converged to about 5%, except beside narrow peaks and in dips. Those at the Fermi level are averaged over about 0.1 eV, so beside a steep edge they take in its tail.", "The rest of the states lies in shells that aren't named, such as most elements' outer s, or in no orbital, as between the atoms. Most metals' empty p shells aren't projected on, so their neighbours' counts and shares take in part of that weight.", "The d shell of Sc is wide enough to take in part of the neighbours' states, so its weight in the filled states and at the Fermi level can be too high.", "The remaining notes are on the crystal's structure and ground state.", "r²SCAN puts the magnetic metals Cr, Fe and Co too low in energy beside many of their compounds, so one that has been made can seem unstable, most of all where that element is among its competing phases.", "r²SCAN can give a metal moments that are too large, or that the real one lacks, and can choose the wrong order."], "caution": "The crystal's structure or ground state is in some doubt; see the notes after the results.", "structure": {"cell": {"a": 9.858, "b": 3.974, "c": 9.547, "beta": 118.65}, "sites": [["Sc", "4i", 0.0026, 0, 0.3333], ["Sc", "4i", 0.1829, 0, 0.1089], ["Co", "4i", 0.2703, 0, 0.622], ["Ge", "4i", 0.4813, 0, 0.1271], ["Si", "4i", 0.3541, 0, 0.4315]], "relaxed_in": "r²SCAN", "starting_structure": "a calculated one, made by putting other elements into a structure from the Materials Project or the Crystallography Open Database and relaxing it with the learned potential PET-OMat"}, "values": {"filled_shells": {"Sc 3d": {"electrons_per_atom": 1.9, "centre_eV": -2.07, "lower_mark_eV": -6.3, "upper_mark_eV": -0.3}, "Co 3d": {"electrons_per_atom": 8.0, "centre_eV": -2.0, "lower_mark_eV": -3.6, "upper_mark_eV": -0.8}, "Ge 4s": {"electrons_per_atom": 1.4, "centre_eV": -9.0, "lower_mark_eV": -10.5, "upper_mark_eV": -5.9}, "Ge 4p": {"electrons_per_atom": 3.3, "centre_eV": -2.89, "lower_mark_eV": -5.5, "upper_mark_eV": -1.2}, "Si 3p": {"electrons_per_atom": 3.1, "centre_eV": -3.51, "lower_mark_eV": -6.2, "upper_mark_eV": -1.1}}, "states_at_the_fermi_level_per_eV_per_atom": 0.54, "mean_states_per_eV_per_atom_in_ranges_from_the_fermi_level": {"−1.5 to 0 eV": 0.75, "−0.3 to 0 eV": 0.52, "0 to 0.3 eV": 0.56, "0 to 1.5 eV": 0.59}, "shares_at_the_fermi_level_percent": {"Sc 3d": 58, "Co 3d": 22, "Si 3p": 7, "Ge 4p": 5, "the rest": 7}, "states_at_the_fermi_level_per_eV_per_atom_of_its_element": {"Sc 3d": 0.77, "Co 3d": 0.6, "Ge 4s": 0.013, "Ge 4p": 0.13, "Si 3p": 0.19}}, "ground_state": {"method": "r²SCAN", "program": "our DFT code", "energy_above_hull_meV_per_atom": 3, "magnetic_order": "antiferromagnetic", "kind_of_order_is_decided_in_this_method": false}, "notes_on_the_results": {"notes": ["Within 1.5 eV of the Fermi level the density of states, per eV and atom and averaged over about 0.1 eV, is highest (1.15) at −1.30 eV. Within 1.5 eV of the Fermi level it is lowest (0.42) at +0.60 eV.", "The remaining notes are on the crystal's structure and ground state.", "The magnetic order is undecided, since the lowest states are too close to rank with confidence."]}, "run_times": {"this_property": ["Our DFT code, r²SCAN single point with density of states (20 atoms, 324 k-points, 2,023-point k-mesh for the density of states, spin-polarised): 3.5 min on 16 vCPUs (AMD EPYC)."]}}